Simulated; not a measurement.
{"formula": "FeSe", "space_group": "P4/nmm", "property": "effective masses", "method": {"name": "r²SCAN+rVV10 without spin–orbit coupling or phonons, as the bare bands' conductivity masses, averaged over each edge's carriers at 300 K", "program": "The DFT code and BoltzTraP2 26.3.1", "known_error": "We have no test on magnets, whose masses depend strongly on the functional."}, "notes": ["A carrier's mass is the harmonic mean over directions.", "The distance to the next band is the least at one k-point, among the states within 0.1 eV of the edge.", "The masses are averaged over magnetic domains.", "The moments are held in their order, which a real crystal may have lost at 300 K. Another order, even of nearly the same energy, can halve or double a heavy mass.", "Values are capped at 50 mₑ. A heavier mass is only rough, and the interpolation's noise can make it far too light.", "The remaining notes are on the crystal's structure and ground state.", "In square sheets of Fe in tetrahedra, r²SCAN gives moments that are too large, and often a gap. Real crystals with such sheets are mostly metals, with smaller moments or, as in FeSe and LiFeAs, no magnetic order.", "r²SCAN+rVV10 can choose the wrong magnetic order, or give one to a crystal that really has none."], "caution": "Some of these results are doubtful; see the notes after them.", "structure": {"origin_choice": 2, "cell": {"a": 3.91, "c": 5.496}, "sites": [["Fe", "2a", 0.75, 0.25, 0], ["Se", "2c", 0.25, 0.25, 0.2609]], "relaxed_in": "r²SCAN+rVV10", "starting_structure": "a measured one from the Crystallography Open Database"}, "values": {"electron_mass_mₑ": 2.4, "electron_masses_by_direction_mₑ": {"in the ab plane": 2.1, "along c": 3.7}, "electron_density_of_states_mass_mₑ": 5.8, "effective_density_of_conduction_states_at_300_K_per_cm3": 3.5e+20, "distance_to_the_next_conduction_band_of_its_spin_eV": 0.02, "hole_mass_mₑ": 1.9, "hole_masses_by_direction_mₑ": {"in the ab plane": 1.2, "along c": "over 50"}, "hole_density_of_states_mass_mₑ": 3.5, "effective_density_of_valence_states_at_300_K_per_cm3": 1.7e+20, "distance_to_the_next_valence_band_of_its_spin_eV": 0.81}, "ground_state": {"method": "r²SCAN+rVV10", "program": "dft", "energy_above_hull_meV_per_atom": 0, "magnetic_order": "antiferromagnetic"}, "notes_on_the_results": {"notes": ["Holes: 1.25 mₑ in the ab plane and 55 along c, with a harmonic mean of 1.85. Their density-of-states mass, with all bands and valleys, is 3.54 mₑ. At the edge's own wavevector, the next band of its spin lies 1.06 eV lower. Among the states within 0.1 eV of the edge, that vertical distance falls to about 0.81 eV.", "The gap of these bands, 0.62 eV, is well under HSE06's, 1.58, but HSE06 can overstate the gaps of such compounds, so either may be the nearer.", "The magnetic cell is twice as large as the crystal's primitive cell. That folds the bands, so the next band can be the same one, brought from another wavevector.", "The remaining notes are on the crystal's structure and ground state.", "Its volume ends 7% larger than in the measured structure from which it began, which is beyond the usual error.", "Only estimates put some other structures of this formula higher, so one may still be lower. They rest partly on a stored DFT result in the DFT code's r²SCAN, shifted by a fit to the scale of the DFT code's r²SCAN+rVV10, and partly on structures that a learned potential relaxed, and DFT didn't.", "In its magnetic order, a distortion strains the crystal by up to 2.6%, which is averaged out in the structure that is given."]}, "run_times": {"this_property": ["r²SCAN+rVV10 single point with band energies, 6 runs (8 atoms, 245 k-points, spin-polarised): from 13 s (bands at 106 k-points) to 53 s (bands at 280 k-points) on 16 vCPUs, summing to 2.9 min.", "r²SCAN+rVV10 single point with band energies (8 atoms, 245 k-points, bands at 2 k-points, spin-polarised): 61 s on 4 vCPUs (Intel Xeon).", "BoltzTraP2, band interpolation and Boltzmann transport (8 atoms, 8 bands, 671 irreducible k-points): 33 s on 4 vCPUs (AMD EPYC).", "Together these used 53 vCPU-minutes."]}}